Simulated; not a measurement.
{"material": "Sr₀.₅Pb₀.₅TiO₃/La₀.₅Bi₀.₅ScO₃ on Sr₀.₅Pb₀.₅TiO₃(001)", "family": "junctions of perovskite oxides", "design": {"substrate": "Sr0.5Pb0.5TiO3", "face": "001", "first": "Sr0.5Pb0.5TiO3", "second": "La0.5Bi0.5ScO3"}, "junction": "Sr₀.₅Pb₀.₅TiO₃/La₀.₅Bi₀.₅ScO₃ on Sr₀.₅Pb₀.₅TiO₃(001)", "structure": "perovskite", "substrate": "Sr₀.₅Pb₀.₅TiO₃", "face": "(001)", "method": {"program": "dft", "version": "0.2.0 for most permittivities and relaxations of superlattices", "settings": "PAW at 520 eV. Each layer is relaxed in r²SCAN as a strained bulk crystal. Its band edges are those of a dielectric-dependent hybrid, which is PBE0 with its share of exact exchange set once to the inverse of the layer's electronic permittivity in r²SCAN. r²SCAN adds the shifts from a finer k-mesh and from spin–orbit coupling. The potentials at the atoms of an r²SCAN superlattice line up the two layers, whose middles are held while the interfaces relax, and the barriers are the mean of its two interfaces'."}, "check_against_measurements": {"summary": "The barrier for holes was compared with five measured junctions (Schafranek et al., 2011; Treske et al., 2015; Baniecki et al., 2017; Kim et al., 2019; Hoffmann et al., 2026), which are too few for a verdict. Two of the five are photoemission values that their authors think 0.3 and 0.4 eV too small, and two more junctions were left out since laboratories disagree. Its mean error was 0.58 eV in a value, more than the measured values' mean size of 0.34 eV, and 0.43 eV in a change between two junctions, which beats predicting no change (0.73 eV) only through one of the five. Two barriers calculated as 1.1 eV were measured as 0.16 and 0.30 eV, and one calculated as −0.54 eV as 0.15 eV. HSE06, which hadn't been chosen beforehand, did better on the same five, with 0.37 eV in a value and 0.16 eV in a change. The barrier for electrons did worse than predicting no change, with a mean error of 1.2 eV on six junctions, whose values were derived from valence offsets and gaps, or from tunnelling fits that their authors call underestimates (Kim et al., 2017 and 2019; Cho et al., 2021). Alloys and the gaps are unchecked.", "properties": {"barrier for holes": {"bar": "missed, with too few cases, an error in a change of 0.43 eV, against a bar of 0.35 and 0.73 for predicting no change, and an error in a value of 0.58 eV, against a bar of 0.17", "least_change_taken_as_resolved": "0.75 eV"}}, "failed": {"barrier for electrons": "an error in a change of 0.83 eV, against a bar of 0.13 and 0.27 for predicting no change"}}, "warnings": "An alloy is one small ordered cell, the interfaces are undoped, and the atoms don't vibrate. Whether a layer could be grown, or would relax its strain, separate or take another structure, is untested. Each bulk layer keeps a centre of inversion, so a ferroelectric is calculated unpolarised. The superlattice's free planes can polarise. In five junctions with a titanate, barring their moves in the plane changed the r²SCAN line-up by up to 0.05 eV. Relaxed in the DFT code's r²SCAN, eleven alloys' lattice constants lay from 0.1% below to 0.8% above the interpolated ones, so an alloy's strains can be out by that much. Two B cations in equal amounts are in rock-salt order, whose gap may be far from a random alloy's. The layers share an AO plane at one interface and a BO₂ plane at the other, and the barriers are the mean of the two. Those planes leave no charge even where the cations' valences differ, so any electron gas is left out.", "definitions": "The barrier for electrons is the second layer's conduction edge less the first's, and that for holes is the first's valence edge less the second's. Of the four methods, the last is the result, and the only one that the check against measurements speaks of. The substrate only sets the lattice in the plane. Strain is positive under tension, against a lattice that in an alloy is interpolated linearly between calculated ones.", "barriers_from_the_first_layer_into_the_second_eV": {"r²SCAN": {"electrons": 1.727, "holes": -0.069}, "HSE06": {"electrons": 1.577, "holes": -0.023}, "dielectric-dependent hybrid": {"electrons": 1.713, "holes": 0.118}, "that hybrid with spin–orbit coupling": {"electrons": 1.07, "holes": 0.126}}, "calculated_alignment": "straddling (type I)", "layers": [{"material": "Sr₀.₅Pb₀.₅TiO₃", "is_an_ordered_model_of_an_alloy": true, "strains_along_the_cell_vectors_in_the_plane_percent": [0.0, 0.0], "principal_strains_in_the_plane_percent": [0.0, 0.0], "strain_along_the_growth_percent": 0.0, "mean_bonds_A": {"Ti–O": 1.962}, "mean_B_O_B_angles_degrees": {"in the plane": 175.0, "across the plane": 173.2}, "electronic_permittivity_r2scan": 6.53, "share_of_exact_exchange": 0.153, "orbitals_of_the_edges_r2scan": {"valence": {"O 2p": 0.737, "Pb 6s": 0.262}, "conduction": {"Ti 3d": 0.999}}, "gap_eV": {"r²SCAN": 1.815, "HSE06": 2.624, "dielectric-dependent hybrid": 2.596, "that hybrid with spin–orbit coupling": 2.56}, "structure_before_relaxing_A": {"symbols": ["O", "O", "O", "O", "O", "O", "O", "O", "O", "O", "O", "O", "Ti", "Ti", "Ti", "Ti", "Sr", "Pb", "Sr", "Pb"], "cell": [[5.544, 0.0, 0.0], [0.0, 5.544, 0.0], [0.0, 0.0, 7.84]], "positions": [[1.2474, 1.5246, -0.19601], [4.0194, 1.2474, 0.19601], [1.5246, 4.2966, -0.19601], [4.2966, 4.0194, 0.19601], [0.277186, 0.0, 1.96], [2.494814, 2.772, 1.96], [1.2474, 1.5246, 4.11601], [4.0194, 1.2474, 3.72399], [1.5246, 4.2966, 4.11601], [4.2966, 4.0194, 3.72399], [-0.277186, 0.0, 5.88], [3.049186, 2.772, 5.88], [0.0, 0.0, 0.0], [2.772, 2.772, 0.0], [0.0, 0.0, 3.92], [2.772, 2.772, 3.92], [2.772, 0.0, 1.96], [0.0, 2.772, 1.96], [2.772, 0.0, 5.88], [0.0, 2.772, 5.88]]}, "structure_after_relaxing_A": {"symbols": ["O", "O", "O", "O", "O", "O", "O", "O", "O", "O", "O", "O", "Ti", "Ti", "Ti", "Ti", "Sr", "Pb", "Sr", "Pb"], "cell": [[5.544, 0.0, 0.0], [0.0, 5.544, 0.0], [0.0, 0.0, 7.840378]], "positions": [[1.400156, 1.372017, 7.755066], [4.14113, 1.369316, 0.080047], [1.40287, 4.174684, 7.760331], [4.143844, 4.171983, 0.085312], [0.116346, 0.003936, 1.960094], [2.656643, 2.768425, 1.960094], [1.400156, 1.372017, 4.005501], [4.14113, 1.369316, 3.840142], [1.40287, 4.174684, 4.000236], [4.143844, 4.171983, 3.834877], [5.427654, -0.003936, 5.880283], [2.887357, 2.775575, 5.880283], [-0.0, -0.0, -0.0], [2.772, 2.772, -0.0], [-0.0, -0.0, 3.920189], [2.772, 2.772, 3.920189], [2.771118, -7.6e-05, 1.960094], [-0.005456, 2.771498, 1.960094], [2.772882, 7.6e-05, 5.880283], [0.005456, 2.772502, 5.880283]]}}, {"material": "La₀.₅Bi₀.₅ScO₃", "is_an_ordered_model_of_an_alloy": true, "strains_along_the_cell_vectors_in_the_plane_percent": [-2.99, -2.99], "principal_strains_in_the_plane_percent": [-2.99, -2.99], "strain_along_the_growth_percent": 3.03, "mean_bonds_A": {"Sc–O": 2.09}, "mean_B_O_B_angles_degrees": {"in the plane": 144.6, "across the plane": 150.3}, "electronic_permittivity_r2scan": 5.35, "share_of_exact_exchange": 0.187, "orbitals_of_the_edges_r2scan": {"valence": {"O 2p": 0.78, "La 5d": 0.007, "La 4f": 0.011, "Bi 6s": 0.182, "Bi 6p": 0.014}, "conduction": {"O 2s": 0.064, "O 2p": 0.141, "Sc 3d": 0.195, "La 5d": 0.021, "La 4f": 0.027, "Bi 6p": 0.536}}, "gap_eV": {"r²SCAN": 3.473, "HSE06": 4.178, "dielectric-dependent hybrid": 4.427, "that hybrid with spin–orbit coupling": 3.755}, "structure_before_relaxing_A": {"symbols": ["O", "O", "O", "O", "O", "O", "O", "O", "O", "O", "O", "O", "Sc", "Sc", "Sc", "Sc", "La", "Bi", "La", "Bi"], "cell": [[5.544, 0.0, 0.0], [0.0, 5.544, 0.0], [0.0, 0.0, 8.23066]], "positions": [[1.2474, 1.5246, -0.205772], [4.0194, 1.2474, 0.205772], [1.5246, 4.2966, -0.205772], [4.2966, 4.0194, 0.205772], [0.277192, 0.0, 2.057665], [2.494808, 2.772, 2.057665], [1.2474, 1.5246, 4.321102], [4.0194, 1.2474, 3.909558], [1.5246, 4.2966, 4.321102], [4.2966, 4.0194, 3.909558], [-0.277192, 0.0, 6.172995], [3.049192, 2.772, 6.172995], [0.0, 0.0, 0.0], [2.772, 2.772, 0.0], [0.0, 0.0, 4.11533], [2.772, 2.772, 4.11533], [2.772, 0.0, 2.057665], [0.0, 2.772, 2.057665], [2.772, 0.0, 6.172995], [0.0, 2.772, 6.172995]]}, "structure_after_relaxing_A": {"symbols": ["O", "O", "O", "O", "O", "O", "O", "O", "O", "O", "O", "O", "Sc", "Sc", "Sc", "Sc", "La", "Bi", "La", "Bi"], "cell": [[5.544, 0.0, 0.0], [0.0, 5.544, 0.0], [0.0, 0.0, 8.326799]], "positions": [[1.086042, 1.687703, 7.808495], [3.815217, 1.055345, 0.334876], [1.728783, 4.488655, 7.991922], [4.457958, 3.856297, 0.518304], [0.486742, 0.162733, 2.0817], [2.188815, 2.8691, 2.0817], [1.086042, 1.687703, 4.681703], [3.815217, 1.055345, 3.828523], [1.728783, 4.488655, 4.498276], [4.457958, 3.856297, 3.645096], [5.057258, -0.162733, 6.245099], [3.355185, 2.6749, 6.245099], [-0.0, 0.0, 0.0], [2.772, 2.772, 0.0], [-0.0, 0.0, 4.163399], [2.772, 2.772, 4.163399], [2.831408, -0.20655, 2.0817], [-0.054801, 2.590255, 2.0817], [2.712592, 0.20655, 6.245099], [0.054801, 2.953745, 6.245099]]}}], "superlattice": {"thicknesses_A": {"La₀.₅Bi₀.₅ScO₃": 22.9, "Sr₀.₅Pb₀.₅TiO₃": 25.5}, "atoms_held": [1, 3, 6, 8, 11, 14, 17, 20, 23, 26, 29, 31, 34, 36, 39, 42, 45, 48, 51, 53, 56, 59, 63, 66, 70, 73, 76, 79, 82, 85, 89, 92, 95, 98, 102, 105, 108, 111, 115, 118], "structure_before_relaxing_A": {"symbols": ["O", "O", "O", "O", "O", "O", "O", "O", "O", "O", "O", "O", "O", "O", "O", "O", "O", "O", "O", "O", "O", "O", "O", "O", "O", "O", "O", "O", "O", "O", "O", "O", "O", "Sc", "Sc", "Sc", "Sc", "Sc", "Sc", "Sc", "Sc", "Sc", "Sc", "Sc", "La", "La", "La", "Bi", "Bi", "Bi", "La", "La", "Bi", "Bi", "Bi", "O", "O", "O", "O", "O", "O", "O", "O", "O", "O", "O", "O", "O", "O", "O", "O", "O", "O", "O", "O", "O", "O", "O", "O", "O", "O", "O", "O", "O", "O", "O", "O", "O", "O", "O", "O", "O", "O", "O", "Ti", "Ti", "Ti", "Ti", "Ti", "Ti", "Ti", "Ti", "Ti", "Ti", "Ti", "Ti", "Ti", "Sr", "Sr", "Sr", "Pb", "Pb", "Pb", "Sr", "Sr", "Sr", "Sr", "Pb", "Pb", "Pb"], "cell": [[5.544, 0.0, 0.0], [0.0, 5.544, 0.0], [0.0, 0.0, 48.379926]], "positions": [[1.086042, 1.687703, 47.861622], [1.086042, 1.687703, 7.808495], [1.086042, 1.687703, 16.135294], [3.815217, 1.055345, 8.661675], [3.815217, 1.055345, 16.988474], [1.728783, 4.488655, 48.045049], [1.728783, 4.488655, 7.991922], [1.728783, 4.488655, 16.318721], [4.457958, 3.856297, 8.845103], [4.457958, 3.856297, 17.171902], [0.486742, 0.162733, 2.0817], [0.486742, 0.162733, 10.408499], [0.486742, 0.162733, 18.735298], [2.188815, 2.8691, 2.0817], [2.188815, 2.8691, 10.408499], [2.188815, 2.8691, 18.735298], [1.086042, 1.687703, 4.681703], [1.086042, 1.687703, 13.008502], [1.086042, 1.687703, 21.335301], [3.815217, 1.055345, 3.828523], [3.815217, 1.055345, 12.155322], [3.815217, 1.055345, 20.482121], [1.728783, 4.488655, 4.498276], [1.728783, 4.488655, 12.825075], [1.728783, 4.488655, 21.151874], [4.457958, 3.856297, 3.645096], [4.457958, 3.856297, 11.971895], [4.457958, 3.856297, 20.298694], [5.057258, 5.381267, 6.245099], [5.057258, 5.381267, 14.571898], [3.355185, 2.6749, 6.245099], [3.355185, 2.6749, 14.571898], [3.355185, 2.6749, 22.898697], [-0.0, -0.0, 0.0], [-0.0, -0.0, 8.326799], [-0.0, -0.0, 16.653598], [2.772, 2.772, 8.326799], [2.772, 2.772, 16.653598], [-0.0, -0.0, 4.163399], [-0.0, -0.0, 12.490198], [-0.0, -0.0, 20.816997], [2.772, 2.772, 4.163399], [2.772, 2.772, 12.490198], [2.772, 2.772, 20.816997], [2.831408, 5.33745, 2.0817], [2.831408, 5.33745, 10.408499], [2.831408, 5.33745, 18.735298], [5.489199, 2.590255, 2.0817], [5.489199, 2.590255, 10.408499], [5.489199, 2.590255, 18.735298], [2.712592, 0.20655, 6.245099], [2.712592, 0.20655, 14.571898], [0.054801, 2.953745, 6.245099], [0.054801, 2.953745, 14.571898], [0.054801, 2.953745, 22.898697], [1.400156, 1.372017, 24.77348], [1.400156, 1.372017, 32.613858], [1.400156, 1.372017, 40.454236], [4.14113, 1.369316, 24.938839], [4.14113, 1.369316, 32.779217], [4.14113, 1.369316, 40.619595], [4.14113, 1.369316, 0.080047], [1.40287, 4.174684, 24.778745], [1.40287, 4.174684, 32.619123], [1.40287, 4.174684, 40.459501], [4.143844, 4.171983, 24.944104], [4.143844, 4.171983, 32.784482], [4.143844, 4.171983, 40.62486], [4.143844, 4.171983, 0.085312], [0.116346, 0.003936, 26.818886], [0.116346, 0.003936, 34.659264], [0.116346, 0.003936, 42.499642], [2.656643, 2.768425, 26.818886], [2.656643, 2.768425, 34.659264], [2.656643, 2.768425, 42.499642], [1.400156, 1.372017, 28.864293], [1.400156, 1.372017, 36.704671], [1.400156, 1.372017, 44.545049], [4.14113, 1.369316, 28.698934], [4.14113, 1.369316, 36.539312], [4.14113, 1.369316, 44.37969], [1.40287, 4.174684, 28.859028], [1.40287, 4.174684, 36.699406], [1.40287, 4.174684, 44.539784], [4.143844, 4.171983, 28.693669], [4.143844, 4.171983, 36.534047], [4.143844, 4.171983, 44.374425], [5.427654, 5.540064, 22.898697], [5.427654, 5.540064, 30.739075], [5.427654, 5.540064, 38.579453], [5.427654, 5.540064, 46.419831], [2.887357, 2.775575, 30.739075], [2.887357, 2.775575, 38.579453], [2.887357, 2.775575, 46.419831], [-0.0, -0.0, 24.858792], [-0.0, -0.0, 32.69917], [-0.0, -0.0, 40.539548], [2.772, 2.772, 24.858792], [2.772, 2.772, 32.69917], [2.772, 2.772, 40.539548], [2.772, 2.772, 0.0], [-0.0, -0.0, 28.778981], [-0.0, -0.0, 36.619359], [-0.0, -0.0, 44.459737], [2.772, 2.772, 28.778981], [2.772, 2.772, 36.619359], [2.772, 2.772, 44.459737], [2.771118, 5.543924, 26.818886], [2.771118, 5.543924, 34.659264], [2.771118, 5.543924, 42.499642], [5.538544, 2.771498, 26.818886], [5.538544, 2.771498, 34.659264], [5.538544, 2.771498, 42.499642], [2.772882, 7.6e-05, 22.898697], [2.772882, 7.6e-05, 30.739075], [2.772882, 7.6e-05, 38.579453], [2.772882, 7.6e-05, 46.419831], [0.005456, 2.772502, 30.739075], [0.005456, 2.772502, 38.579453], [0.005456, 2.772502, 46.419831]]}, "structure_after_relaxing_A": {"symbols": ["O", "O", "O", "O", "O", "O", "O", "O", "O", "O", "O", "O", "O", "O", "O", "O", "O", "O", "O", "O", "O", "O", "O", "O", "O", "O", "O", "O", "O", "O", "O", "O", "O", "Sc", "Sc", "Sc", "Sc", "Sc", "Sc", "Sc", "Sc", "Sc", "Sc", "Sc", "La", "La", "La", "Bi", "Bi", "Bi", "La", "La", "Bi", "Bi", "Bi", "O", "O", "O", "O", "O", "O", "O", "O", "O", "O", "O", "O", "O", "O", "O", "O", "O", "O", "O", "O", "O", "O", "O", "O", "O", "O", "O", "O", "O", "O", "O", "O", "O", "O", "O", "O", "O", "O", "O", "Ti", "Ti", "Ti", "Ti", "Ti", "Ti", "Ti", "Ti", "Ti", "Ti", "Ti", "Ti", "Ti", "Sr", "Sr", "Sr", "Pb", "Pb", "Pb", "Sr", "Sr", "Sr", "Sr", "Pb", "Pb", "Pb"], "cell": [[5.544, 0.0, 0.0], [0.0, 5.544, 0.0], [0.0, 0.0, 48.379926]], "positions": [[1.183088, 1.671481, 48.2805], [1.086042, 1.687703, 7.808495], [1.078636, 1.695838, 16.137786], [3.815217, 1.055345, 8.661675], [3.802962, 1.058477, 16.966771], [1.737585, 4.388745, 48.313448], [1.728783, 4.488655, 7.991922], [1.719399, 4.498606, 16.330578], [4.457958, 3.856297, 8.845103], [4.433711, 3.882577, 17.226376], [0.425769, 0.176709, 2.129485], [0.486742, 0.162733, 10.408499], [0.441367, 0.240033, 18.717848], [2.266214, 2.816158, 2.091196], [2.188815, 2.8691, 10.408499], [2.21353, 2.838292, 18.722704], [1.086699, 1.683086, 4.670918], [1.086042, 1.687703, 13.008502], [0.98101, 1.790005, 21.183078], [3.815388, 1.034499, 3.855994], [3.815217, 1.055345, 12.155322], [3.826291, 1.072067, 20.45481], [1.749415, 4.49199, 4.467007], [1.728783, 4.488655, 12.825075], [1.762473, 4.54368, 20.954456], [4.471858, 3.835152, 3.665062], [4.457958, 3.856297, 11.971895], [4.547225, 3.787512, 20.649293], [5.060931, 5.381385, 6.258006], [5.057258, 5.381267, 14.571898], [3.355823, 2.66758, 6.251772], [3.355185, 2.6749, 14.571898], [3.155309, 2.757358, 22.89621], [0.028999, -0.069181, 0.07781], [0.0, 0.0, 8.326799], [-0.023725, -0.000927, 16.632239], [2.772, 2.772, 8.326799], [2.784774, 2.783619, 16.652147], [-0.012765, -0.026267, 4.196767], [0.0, 0.0, 12.490198], [0.043608, 0.03956, 20.791478], [2.800509, 2.765237, 4.16914], [2.772, 2.772, 12.490198], [2.702318, 2.765229, 20.808537], [2.82413, 5.333517, 2.108806], [2.831408, 5.33745, 10.408499], [2.810724, 5.356369, 18.720695], [5.541326, 2.526544, 2.04662], [5.489199, 2.590255, 10.408499], [5.527258, 2.544894, 18.822977], [2.710759, 0.200898, 6.243944], [2.712592, 0.20655, 14.571898], [0.055986, 2.933899, 6.236047], [0.054801, 2.953745, 14.571898], [-0.166483, 3.070554, 22.727527], [1.369759, 1.38516, 24.67828], [1.400156, 1.372017, 32.613858], [1.360784, 1.452824, 40.442672], [4.108337, 1.273324, 24.972158], [4.14113, 1.369316, 32.779217], [4.108424, 1.390239, 40.628582], [3.882908, 1.201652, 0.35145], [1.487268, 4.186086, 24.709457], [1.40287, 4.174684, 32.619123], [1.433161, 4.252016, 40.454441], [4.218623, 4.071276, 25.02967], [4.143844, 4.171983, 32.784482], [4.153991, 4.197319, 40.624253], [4.326009, 3.883458, 0.487314], [0.180318, -0.080683, 26.810889], [0.116346, 0.003936, 34.659264], [0.134538, 0.107644, 42.495102], [2.646094, 2.728148, 26.809837], [2.656643, 2.768425, 34.659264], [2.624894, 2.802466, 42.505423], [1.431189, 1.312933, 28.88237], [1.400156, 1.372017, 36.704671], [1.394177, 1.443107, 44.584389], [4.149238, 1.315425, 28.698099], [4.14113, 1.369316, 36.539312], [4.136585, 1.441228, 44.32789], [1.414663, 4.124742, 28.876514], [1.40287, 4.174684, 36.699406], [1.405936, 4.23694, 44.566937], [4.161184, 4.118665, 28.658894], [4.143844, 4.171983, 36.534047], [4.105118, 4.243113, 44.359781], [5.29305, 5.352062, 22.910161], [5.423366, 5.46941, 30.735326], [5.427654, 5.540064, 38.579453], [5.338342, 5.654211, 46.380353], [2.911999, 2.770456, 30.739443], [2.887357, 2.775575, 38.579453], [2.975832, 2.758074, 46.478441], [-0.020539, 0.133654, 24.851947], [0.0, 0.0, 32.69917], [0.002286, -0.085911, 40.541144], [2.754608, 2.865606, 24.865617], [2.772, 2.772, 32.69917], [2.770891, 2.713737, 40.535526], [2.729472, 2.743495, 0.030475], [0.005277, 0.105956, 28.773484], [0.0, 0.0, 36.619359], [-0.014492, -0.105079, 44.48148], [2.757205, 2.838611, 28.77535], [2.772, 2.772, 36.619359], [2.780262, 2.721703, 44.445691], [2.766368, 5.602503, 26.822101], [2.771118, 5.543924, 34.659264], [2.765132, 5.487776, 42.491329], [5.500434, 2.948864, 26.803316], [5.538544, 2.771498, 34.659264], [5.551293, 2.595414, 42.491544], [2.728652, 0.137584, 22.880266], [2.775319, 0.036117, 30.746553], [2.772882, 7.6e-05, 38.579453], [2.767892, 0.005757, 46.38332], [-0.014933, 2.881539, 30.736816], [0.005456, 2.772502, 38.579453], [0.0022, 2.626006, 46.398119]]}}, "run_times": ["r²SCAN relaxation of a strained layer in the DFT code, 4 runs (20 atoms): 58 to 101 s each on 16 vCPUs (AMD EPYC, Intel Xeon).", "r²SCAN bands and permittivity of a strained layer in the DFT code, 2 runs (20 atoms): 79 to 122 s each on 16 vCPUs (AMD EPYC, Intel Xeon).", "r²SCAN, HSE06, dielectric-dependent hybrid and spin–orbit levels of a strained layer in the DFT code, 2 runs (20 atoms): 123 to 160 s each on 16 vCPUs (AMD EPYC).", "r²SCAN relaxation of the superlattice (120 atoms): 306 s on 16 vCPUs (AMD EPYC)."]}